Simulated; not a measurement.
{"formula": "MnTiO4", "space_group": "P2_1/c", "property": "surface energy and band edges", "of": {"face": "(0 1 0)", "termination": "2 O, with MnTi at 0.87 Å beneath it as cut"}, "method": {"name": "r²SCAN+U (U = 1.7 eV on Mn and 1.4 eV on Ti) on a slab, with HSE06 for the band edges that are marked so", "program": "dft", "known_error": "Magnets with a gap are untested, and on ten faces of other crystals ionisation energies were on average 0.8 eV too low in r²SCAN and 0.4 eV off in HSE06, and up to 1.7 and 1.1 too low. No slab in those tests had a U."}, "notes": ["The slab was started in the crystal's magnetic order, and no other was tried at the face.", "The moments are sizes, for each element's outermost atoms, however deep those lie. Each is within a sphere whose radius is about 0.4 of its atom's shortest bond, so a change in that bond at the face changes the value by that alone.", "The cut breaks 7.6 Mn–O (1.92 Å) and 7.6 Ti–O (1.96 Å) bonds per nm², for the two new faces together.", "With a U, the d or f electrons at a face may have several states, and no other was sought.", "The slab is bare and stoichiometric. A learned potential (PET-OMat) chose its cut and starting positions, from which r²SCAN+U relaxed it, with its middle held. A reconstruction may have been missed.", "The remaining notes are on the crystal's structure and ground state.", "In our tests on oxides, the gap in r²SCAN with a U missed measured ones by 0.5 eV on average, and was about as often too wide as too narrow.", "r²SCAN+U can choose the wrong magnetic order, or give one to a crystal that really has none."], "caution": "Some of these results are doubtful; see the notes after them.", "structure": {"cell": {"a": 5.368, "b": 4.506, "c": 5.353, "beta": 113.8}, "sites": [["Mn", "2a", 0, 0, 0], ["Ti", "2d", 0.5, 0, 0.5], ["O", "4e", 0.1473, 0.2012, 0.3433], ["O", "4e", 0.3423, 0.6856, 0.6452]], "relaxed_in": "r²SCAN+U (U = 1.7 eV on Mn and 1.4 eV on Ti)", "starting_structure": "a calculated one from the Alexandria database", "slab": {"atoms": 120, "thickness_A": 22.5, "surface_cell": {"a": 5.35, "b": 9.88, "gamma": 84.1}}}, "values": {"surface_energy_J_per_m2": 1.27, "ionisation_energy_eV": 7.74, "electron_affinity_eV": 6.37, "ionisation_energy_hse06_eV": 8.57, "electron_affinity_hse06_eV": 6.19, "gap_at_face_eV": 1.37, "tensile_surface_stress_averaged_over_directions_N_per_m": 0.7, "outer_atoms_move_out_from_slab_middle_A": {"O": 0.03}, "moment_within_spheres_of_topmost_atoms_μB": {"Mn": 2.47}, "their_moment_within_spheres_in_the_crystal_μB": {"Mn": 2.55}}, "ground_state": {"method": "r²SCAN+U", "program": "dft", "energy_above_hull_meV_per_atom": 18, "magnetic_order": "antiferromagnetic"}, "notes_on_the_results": {"notes": ["The crystal itself has a stress across the face that comes to 0.4 N/m, so the surface stress may be off by about as much."]}, "run_times": {"this_property": ["The learned potential PET-OMat, first guess at the structure, which DFT may not use (24 atoms): 11 s on 4 vCPUs (AMD EPYC).", "The learned potential PET-OMat, screening and relaxations of candidate slabs, 4 runs: from 1.7 min (at most 96 atoms, 1 face) to 6.9 min (at most 200 atoms, 3 faces) on 16 vCPUs (AMD EPYC), summing to 17 min.", "r²SCAN+U relaxation in a fixed cell, 6 runs (spin-polarised, cell with vacuum): from 71 s (72 atoms, 6 k-points, 7 steps) to 3.6 min (120 atoms, 8 k-points, 8 steps) on 16 vCPUs (AMD EPYC), summing to 15 min.", "r²SCAN+U single point, 13 runs (spin-polarised): from 10 s (24 atoms, 72 k-points) to 3.9 min (144 atoms, 15 k-points, cell with vacuum) on 16 vCPUs (AMD EPYC), summing to 16 min.", "r²SCAN+U single point with band energies, 3 runs (spin-polarised, cell with vacuum): from 4.7 min (120 atoms, 10 k-points, bands at 18 k-points) to 7.0 min (144 atoms, 15 k-points, bands at 17 k-points) on 16 vCPUs (AMD EPYC), summing to 18 min.", "r²SCAN+U single point with band energies (24 atoms, 32 k-points, bands at 1 k-point, spin-polarised): 16 s on 4 vCPUs (AMD EPYC).", "HSE06 single point with band energies (24 atoms, 32 k-points, bands at 2 k-points, spin-polarised): 40 s on 16 vCPUs (AMD EPYC).", "HSE06 single point, 3 runs (6 k-points, spin-polarised, cell with vacuum): from 4.9 min (72 atoms) to 12 min (96 atoms) on 16 vCPUs (AMD EPYC), summing to 23 min.", "Together these used 24 vCPU-hours.", "These runs were for 3 cuts of its faces together."]}}